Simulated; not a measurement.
{"material": "amorphous Nb₀.₉Ga₀.₁O₂.₄ on monolayer WS₂", "family": "amorphous insulators on monolayer channels", "design": {"channel": "WS2", "host": "Nb", "guest": "Ga", "share": 0.1, "nitrogen": 0}, "what": "one periodic stack of amorphous Nb₀.₉Ga₀.₁O₂.₄ and monolayer WS₂, with two interfaces", "formula": "Ga3Nb29W12H8O81S24", "method": "A stack is periodic, with one perfect trigonal prismatic sheet of 12 formula units between the two faces of a film of the insulator. The film was melted and quenched alone by the learned potential PET-MAD, with every mass set to 25 u, and four hydrogens on each face, which extra anions balance (two H₂O in an oxide). Restraints kept it within 21 Å, the anions apart, and each hydrogen on an anion near its face. That potential, with D3's dispersion, laid the sheet on the film and set the stack's height. Then r²SCAN+rVV10 relaxed its atoms for up to about eight steps at Γ, and r²SCAN at one other k-point lined up the sheet and the film's middle by the potentials at their atoms. The insulator's edges are medians over 6 cells of the glass alone, which PET-MAD quenched and r²SCAN relaxed. They are from PBE0 with 1/ε∞ of exact exchange, in one snapshot of PET-MAD's zero-point and 300 K vibrations. The sheet is cut from the 2H crystal, as r²SCAN+rVV10 relaxes that. Its edges are the free sheet's in HSE06, each moved as spin–orbit coupling moves r²SCAN's. The code is our DFT code, but for the crystal, the spin–orbit shifts and the glass's ε∞, which are VASP's.", "check_against_measurements": {"summary": "This method failed its check, against 20 barriers for holes by photoemission on MoS₂ and WS₂ of one or more layers. A change of insulator was 1.31 eV off (root mean square), where 0.5 was allowed and predicting no change gives 1.28. The values were 1.0 eV off, and the worst, one each of TiO₂ and ZnO, 2.5 eV. Three changes of channel on silica were 0.95 eV off, against 0.57. Six conduction edges by internal photoemission were from 0.4 eV too low to 1.4 eV too high. These figures are from before hydrogen was tethered to the anions in the melt. The channel's gap, which the barrier for electrons subtracts, is unchecked, as are the density, the permittivity and the bonds.", "properties": {}}, "caveats": ["The barriers rest on the dipoles of the film's faces, which the potential and the assumed amount of hydrogen set, and the standard errors leave that out. The potential feels no long-range field, and nothing keeps a film unpolarised. So a stack's barriers are for the film's middle, between faces whose own can differ by 2 eV. An insulator that is grown on a sheet may meet it quite differently, and its screening of the sheet's gap isn't included.", "A stack has a gap if r²SCAN gives it over 0.3 eV at its one k-point. The others are averaged in, and the mean is unsound if they are the majority.", "By our own rule, a cell is partly crystallised if its cations' strongest Bragg peak is over half a perfect crystal's. Glassy ones have 0.15 to 0.4 of it, and some lie between.", "The hybrid's gaps of these glasses can miss those of real films by about 2 eV either way. Silica's is 9.9 eV against a measured 8.9 (Afanas'ev and Stesmans, 2000).", "The quick quench leaves defects in some films, such as molecules of water, or silicon with under four anions."], "this_stack": {"electron_barrier_ev": 0.502, "hole_barrier_ev": 2.817, "r2scan_gap_at_one_k_point_ev": 2.018}, "mean_of_all_stacks": {"electron_barrier_ev": -0.02, "hole_barrier_ev": 3.338, "percent_with_a_gap": 100.0}, "partly_crystallised": false, "strongest_bragg_peak_of_the_cations": 0.23, "closest_pair_across_without_hydrogen": {"atoms": "S–O", "angstrom": 3.01}, "hydrogens_on_no_anion": 0, "oxygens_with_two_or_more_hydrogens": 1, "quench_ps": 14.4, "structure_from_learned_potential": {"lattice_angstrom": [[10.97, 0.0, 0.0], [-5.485, 9.5, 0.0], [0.0, 0.0, 25.795]], "sites_fractional": [["W", 0.1682, 0.6832, 0.0534], ["S", 0.8357, 0.3501, 0.9921], ["S", 0.8355, 0.3532, 0.1123], ["W", 0.3354, 0.0181, 0.0537], ["S", 0.0038, 0.6846, 0.9919], ["S", 0.0006, 0.6833, 0.1131], ["W", 0.1686, 0.1834, 0.0527], ["S", 0.8355, 0.8512, 0.9922], ["S", 0.8356, 0.8504, 0.1133], ["W", 0.335, 0.5167, 0.0527], ["S", 0.0017, 0.1835, 0.9923], ["S", 0.0029, 0.1847, 0.1135], ["W", 0.5031, 0.8511, 0.054], ["S", 0.1684, 0.5175, 0.9924], ["S", 0.1682, 0.5163, 0.1135], ["W", 0.5021, 0.35, 0.0521], ["S", 0.1695, 0.017, 0.9923], ["S", 0.1679, 0.0173, 0.1138], ["W", 0.6692, 0.6838, 0.0525], ["S", 0.3351, 0.3501, 0.9918], ["S", 0.3364, 0.3506, 0.113], ["W", 0.8364, 0.0175, 0.0534], ["S", 0.5023, 0.6852, 0.9927], ["S", 0.502, 0.6829, 0.1132], ["W", 0.6687, 0.1842, 0.0529], ["S", 0.3365, 0.8511, 0.9944], ["S", 0.335, 0.8505, 0.1142], ["W", 0.8354, 0.518, 0.0517], ["S", 0.5018, 0.1823, 0.9923], ["S", 0.503, 0.1858, 0.1135], ["W", 0.0023, 0.8507, 0.0527], ["S", 0.6682, 0.5172, 0.9914], ["S", 0.6689, 0.5164, 0.1123], ["W", 0.0023, 0.3504, 0.0527], ["S", 0.6696, 0.0166, 0.9936], ["S", 0.6701, 0.0195, 0.1141], ["O", 0.5277, 0.5574, 0.6899], ["O", 0.7616, 0.4468, 0.4205], ["Nb", 0.3447, 0.3382, 0.7969], ["O", 0.5521, 0.9013, 0.4985], ["Ga", 0.3685, 0.4367, 0.4623], ["O", 0.1841, 0.1811, 0.7605], ["Nb", 0.9, 0.3522, 0.7333], ["O", 0.5405, 0.3217, 0.65], ["Nb", 0.7043, 0.0808, 0.4745], ["Nb", 0.7493, 0.1203, 0.2551], ["O", 0.4583, 0.3176, 0.7423], ["Nb", 0.9306, 0.1738, 0.3837], ["O", 0.8062, 0.0764, 0.5358], ["Nb", 0.1307, 0.9981, 0.4434], ["O", 0.7477, 0.9608, 0.2315], ["O", 0.8154, 0.1736, 0.7793], ["O", 0.7722, 0.7758, 0.5621], ["O", 0.0261, 0.9369, 0.6751], ["Nb", 0.0605, 0.986, 0.743], ["O", 0.7484, 0.8385, 0.4697], ["O", 0.8901, 0.9607, 0.7625], ["O", 0.9084, 0.2288, 0.4593], ["Nb", 0.4762, 0.913, 0.8245], ["O", 0.7752, 0.3663, 0.7954], ["O", 0.6786, 0.6726, 0.2105], ["Nb", 0.6476, 0.4922, 0.6947], ["O", 0.8104, 0.1422, 0.3201], ["O", 0.352, 0.8977, 0.6302], ["O", 0.5969, 0.5984, 0.3668], ["Nb", 0.7556, 0.8024, 0.2676], ["O", 0.8376, 0.3446, 0.5865], ["O", 0.7997, 0.4094, 0.6983], ["O", 0.5172, 0.3455, 0.3662], ["O", 0.3562, 0.4435, 0.2976], ["Nb", 0.5171, 0.8787, 0.6426], ["O", 0.821, 0.6945, 0.4065], ["O", 0.54, 0.0936, 0.8008], ["O", 0.5317, 0.3741, 0.2445], ["O", 0.7241, 0.5611, 0.7622], ["O", 0.5451, 0.7703, 0.5938], ["O", 0.5001, 0.1115, 0.3677], ["O", 0.2773, 0.1825, 0.405], ["O", 0.0291, 0.236, 0.581], ["O", 0.2777, 0.104, 0.6132], ["Nb", 0.3573, 0.2236, 0.6729], ["O", 0.7149, 0.3687, 0.3117], ["O", 0.8843, 0.2784, 0.2173], ["O", 0.8748, 0.2138, 0.68], ["O", 0.7298, 0.0237, 0.4085], ["Nb", 0.6998, 0.79, 0.3989], ["O", 0.9978, 0.36, 0.3728], ["O", 0.8386, 0.6366, 0.8649], ["O", 0.0618, 0.5867, 0.4428], ["Nb", 0.6064, 0.7734, 0.5235], ["O", 0.3584, 0.6754, 0.6715], ["O", 0.2745, 0.0366, 0.7071], ["O", 0.5118, 0.7508, 0.3968], ["Nb", 0.2956, 0.5025, 0.6974], ["O", 0.6118, 0.1829, 0.4708], ["Nb", 0.277, 0.2811, 0.3422], ["O", 0.7993, 0.8909, 0.3411], ["O", 0.1953, 0.3515, 0.4925], ["O", 0.0844, 0.1933, 0.336], ["Nb", 0.8664, 0.6876, 0.5796], ["O", 0.3243, 0.802, 0.7728], ["O", 0.0085, 0.0842, 0.4284], ["O", 0.2517, 0.627, 0.3413], ["O", 0.3302, 0.4881, 0.7713], ["O", 0.6258, 0.9164, 0.7009], ["O", 0.8436, 0.5701, 0.523], ["O", 0.1499, 0.8032, 0.2786], ["O", 0.3274, 0.4455, 0.3936], ["Nb", 0.1357, 0.726, 0.7568], ["O", 0.4816, 0.6027, 0.4981], ["Nb", 0.7059, 0.4747, 0.8291], ["O", 0.951, 0.8908, 0.2621], ["O", 0.3194, 0.0374, 0.4627], ["Ga", 0.7405, 0.988, 0.7569], ["Nb", 0.196, 0.9188, 0.6403], ["O", 0.7938, 0.6548, 0.2997], ["Nb", 0.524, 0.2125, 0.3085], ["Nb", 0.4156, 0.6164, 0.3397], ["O", 0.8987, 0.2604, 0.8795], ["O", 0.1063, 0.4378, 0.7061], ["Nb", 0.8416, 0.1977, 0.6061], ["Nb", 0.7187, 0.5129, 0.3581], ["O", 0.6729, 0.3277, 0.8821], ["Nb", 0.0163, 0.7977, 0.3144], ["O", 0.3342, 0.1758, 0.2988], ["O", 0.6377, 0.0524, 0.613], ["O", 0.6074, 0.8656, 0.8043], ["O", 0.1006, 0.0654, 0.5128], ["Ga", 0.0822, 0.5508, 0.3733], ["O", 0.095, 0.9174, 0.3736], ["Nb", 0.0337, 0.1907, 0.511], ["O", 0.5154, 0.4302, 0.8371], ["O", 0.0269, 0.5417, 0.7745], ["O", 0.1164, 0.7437, 0.688], ["Nb", 0.9141, 0.6163, 0.4531], ["O", 0.6115, 0.0313, 0.8829], ["O", 0.9611, 0.6129, 0.3517], ["O", 0.0678, 0.8436, 0.785], ["O", 0.2792, 0.34, 0.6611], ["O", 0.7837, 0.605, 0.6424], ["O", 0.3359, 0.8091, 0.8764], ["O", 0.5481, 0.7323, 0.2902], ["O", 0.2397, 0.2689, 0.8605], ["Nb", 0.4674, 0.2045, 0.4336], ["O", 0.5739, 0.1111, 0.2569], ["Nb", 0.7196, 0.203, 0.8492], ["O", 0.4729, 0.3486, 0.4719], ["O", 0.0592, 0.8106, 0.588], ["O", 0.0297, 0.8143, 0.4708], ["H", 0.919, 0.375, 0.227], ["H", 0.4595, 0.3988, 0.2527], ["H", 0.5945, 0.6596, 0.1934], ["H", 0.6152, 0.463, 0.2361], ["H", 0.3462, 0.8305, 0.913], ["H", 0.2782, 0.2877, 0.8952], ["H", 0.9762, 0.2493, 0.8681], ["H", 0.9077, 0.7224, 0.848]]}, "structure_after_r2scan": {"lattice_angstrom": [[10.97, 0.0, 0.0], [-5.485, 9.5, 0.0], [0.0, 0.0, 25.795]], "sites_fractional": [["W", 0.1818, 0.7047, 0.047], ["S", 0.8485, 0.3724, 0.9856], ["S", 0.8489, 0.3736, 0.1068], ["W", 0.3489, 0.0387, 0.0471], ["S", 0.0166, 0.7062, 0.9857], ["S", 0.0148, 0.7049, 0.1075], ["W", 0.1822, 0.2051, 0.0467], ["S", 0.8491, 0.8723, 0.9858], ["S", 0.8491, 0.8715, 0.1077], ["W", 0.3484, 0.5383, 0.0464], ["S", 0.0157, 0.2048, 0.9859], ["S", 0.0163, 0.2061, 0.1076], ["W", 0.5162, 0.8723, 0.0473], ["S", 0.1819, 0.5387, 0.9855], ["S", 0.1816, 0.5377, 0.1075], ["W", 0.5155, 0.3713, 0.0461], ["S", 0.1827, 0.0387, 0.9859], ["S", 0.182, 0.0387, 0.1078], ["W", 0.6824, 0.7052, 0.0465], ["S", 0.3484, 0.3714, 0.9855], ["S", 0.3495, 0.372, 0.1072], ["W", 0.8497, 0.0388, 0.0472], ["S", 0.5156, 0.706, 0.9859], ["S", 0.5152, 0.704, 0.1075], ["W", 0.6823, 0.2056, 0.0466], ["S", 0.3493, 0.872, 0.9867], ["S", 0.3486, 0.8716, 0.1079], ["W", 0.8489, 0.5392, 0.046], ["S", 0.5146, 0.2036, 0.9859], ["S", 0.5159, 0.206, 0.1076], ["W", 0.0158, 0.8722, 0.0467], ["S", 0.6818, 0.5388, 0.9852], ["S", 0.682, 0.5373, 0.1067], ["W", 0.0153, 0.3719, 0.0464], ["S", 0.6833, 0.0381, 0.9868], ["S", 0.6831, 0.0402, 0.1081], ["O", 0.5206, 0.5398, 0.6926], ["O", 0.746, 0.4488, 0.4262], ["Nb", 0.3623, 0.3413, 0.7982], ["O", 0.5503, 0.9001, 0.5014], ["Ga", 0.3662, 0.4382, 0.4657], ["O", 0.2009, 0.1855, 0.7455], ["Nb", 0.898, 0.3482, 0.7363], ["O", 0.5255, 0.3029, 0.6575], ["Nb", 0.7016, 0.079, 0.4772], ["Nb", 0.7501, 0.1236, 0.2556], ["O", 0.4681, 0.3052, 0.7498], ["Nb", 0.9292, 0.1704, 0.3862], ["O", 0.8013, 0.0695, 0.539], ["Nb", 0.1299, 0.9982, 0.4483], ["O", 0.7412, 0.9586, 0.2345], ["O", 0.8103, 0.1708, 0.7819], ["O", 0.7817, 0.7775, 0.5597], ["O", 0.0195, 0.9198, 0.6828], ["Nb", 0.067, 0.9837, 0.748], ["O", 0.7493, 0.8478, 0.4698], ["O", 0.9044, 0.9734, 0.7706], ["O", 0.9049, 0.2246, 0.4628], ["Nb", 0.4678, 0.8953, 0.8205], ["O", 0.776, 0.367, 0.7979], ["O", 0.684, 0.6786, 0.2085], ["Nb", 0.6444, 0.4793, 0.6925], ["O", 0.8167, 0.148, 0.3196], ["O", 0.3502, 0.8828, 0.6359], ["O", 0.5896, 0.5956, 0.3748], ["Nb", 0.751, 0.7996, 0.2673], ["O", 0.8199, 0.331, 0.5899], ["O", 0.8012, 0.4099, 0.701], ["O", 0.5073, 0.3427, 0.369], ["O", 0.3609, 0.443, 0.3015], ["Nb", 0.5175, 0.8627, 0.6486], ["O", 0.825, 0.7034, 0.4059], ["O", 0.5396, 0.0731, 0.7895], ["O", 0.5304, 0.3707, 0.2471], ["O", 0.7207, 0.5577, 0.7617], ["O", 0.5553, 0.7671, 0.5967], ["O", 0.4973, 0.1112, 0.3721], ["O", 0.2744, 0.1826, 0.4094], ["O", 0.022, 0.236, 0.584], ["O", 0.2653, 0.0873, 0.6216], ["Nb", 0.3377, 0.2042, 0.6811], ["O", 0.7089, 0.3673, 0.3166], ["O", 0.8797, 0.2769, 0.2152], ["O", 0.8653, 0.2065, 0.6832], ["O", 0.7267, 0.0289, 0.4094], ["Nb", 0.7003, 0.7947, 0.3998], ["O", 0.9949, 0.3569, 0.3769], ["O", 0.8489, 0.63, 0.8654], ["O", 0.0677, 0.5904, 0.445], ["Nb", 0.6114, 0.7763, 0.5259], ["O", 0.3575, 0.6586, 0.6694], ["O", 0.2728, 0.0148, 0.7133], ["O", 0.5096, 0.7564, 0.3973], ["Nb", 0.2865, 0.4861, 0.6977], ["O", 0.6102, 0.1819, 0.4738], ["Nb", 0.2778, 0.2794, 0.3455], ["O", 0.8039, 0.8996, 0.344], ["O", 0.1927, 0.3512, 0.4957], ["O", 0.0855, 0.194, 0.3388], ["Nb", 0.8673, 0.6802, 0.5775], ["O", 0.3362, 0.7872, 0.7633], ["O", 0.0084, 0.0839, 0.431], ["O", 0.2476, 0.6207, 0.3422], ["O", 0.3184, 0.4731, 0.7712], ["O", 0.633, 0.9008, 0.7049], ["O", 0.8457, 0.5646, 0.5214], ["O", 0.1264, 0.7814, 0.2862], ["O", 0.3215, 0.4459, 0.3972], ["Nb", 0.1424, 0.7185, 0.7629], ["O", 0.4863, 0.6064, 0.4995], ["Nb", 0.708, 0.481, 0.8275], ["O", 0.9481, 0.8887, 0.2672], ["O", 0.318, 0.0381, 0.4668], ["Ga", 0.7466, 0.9859, 0.7611], ["Nb", 0.194, 0.8995, 0.6471], ["O", 0.7845, 0.6518, 0.304], ["Nb", 0.5203, 0.2086, 0.3119], ["Nb", 0.4136, 0.6138, 0.3443], ["O", 0.847, 0.2265, 0.8834], ["O", 0.0985, 0.4286, 0.7066], ["Nb", 0.8312, 0.1881, 0.6096], ["Nb", 0.7089, 0.5093, 0.3626], ["O", 0.6268, 0.31, 0.8731], ["Nb", 0.0021, 0.7944, 0.3214], ["O", 0.3302, 0.1708, 0.3021], ["O", 0.631, 0.0376, 0.618], ["O", 0.6145, 0.8625, 0.8097], ["O", 0.0979, 0.0653, 0.517], ["Ga", 0.0812, 0.548, 0.3759], ["O", 0.097, 0.9149, 0.3796], ["Nb", 0.0305, 0.1905, 0.5147], ["O", 0.5171, 0.4572, 0.8385], ["O", 0.0313, 0.5337, 0.7793], ["O", 0.1072, 0.7273, 0.6946], ["Nb", 0.9194, 0.6221, 0.4513], ["O", 0.5575, 0.0175, 0.881], ["O", 0.951, 0.6061, 0.3616], ["O", 0.0777, 0.8409, 0.7901], ["O", 0.2783, 0.333, 0.6593], ["O", 0.769, 0.5884, 0.6374], ["O", 0.2922, 0.785, 0.8608], ["O", 0.5555, 0.726, 0.2946], ["O", 0.2373, 0.2057, 0.8484], ["Nb", 0.4662, 0.2065, 0.4373], ["O", 0.5726, 0.1108, 0.2608], ["Nb", 0.6833, 0.1872, 0.845], ["O", 0.4687, 0.3488, 0.4756], ["O", 0.0576, 0.7947, 0.5939], ["O", 0.0227, 0.8128, 0.4763], ["H", 0.9523, 0.3708, 0.2242], ["H", 0.4639, 0.4028, 0.2558], ["H", 0.5963, 0.6556, 0.1916], ["H", 0.6183, 0.4554, 0.239], ["H", 0.2908, 0.806, 0.8971], ["H", 0.2623, 0.2163, 0.8846], ["H", 0.9237, 0.2137, 0.8725], ["H", 0.9239, 0.717, 0.8509]]}, "definitions": "The barrier for holes is the channel's valence edge less the insulator's, and that for electrons is the insulator's conduction edge less the channel's. By our own rule, the glass's valence edge passes over one filled level for every 20 anions, which in oxides usually puts it 0.2 to 0.7 eV under the highest, and with nitrogen can put it further. Its conduction edge passes over up to as many empty levels that are spread over fewer than ten atoms.", "run_times": ["r²SCAN and HSE06 on the channel in our DFT code, 2 runs (3 to 12 atoms): 22 to 28 s each on 16 vCPUs (AMD EPYC, Intel Xeon).", "melt, quench and vibrations of the glass with PET-MAD, 6 runs (102 atoms): 2,081 to 2,597 s each on 4 vCPUs (AMD EPYC).", "r²SCAN relaxation of the glass in our DFT code, 6 runs (102 atoms): 242 to 1,016 s each on 16 vCPUs (AMD EPYC, Intel Xeon).", "levels of the glass in our DFT code, once with HSE06 and twice with dielectric-dependent PBE0, 6 runs (102 atoms): 358 to 429 s each on 16 vCPUs (AMD EPYC).", "melt and quench of the film with PET-MAD, 16 runs (121 atoms): 772 to 2,103 s each on 4 vCPUs (AMD EPYC, Intel Xeon).", "relaxation of the sheet on the film with PET-MAD and D3, 16 runs (157 atoms): 383 to 589 s each on 4 vCPUs (AMD EPYC, Intel Xeon).", "r²SCAN+rVV10 relaxation of the stack in our DFT code, 16 runs (157 atoms): 59 to 190 s each on 16 vCPUs (AMD EPYC, Intel Xeon)."]}